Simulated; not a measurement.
{"formula": "AmS2", "space_group": "P2_1/c", "property": "orbital make-up of the electronic states", "method": {"name": "r²SCAN, with Löwdin's projections of the states", "program": "our DFT code", "known_error": "In our tests on 61 crystals, our DFT code and VASP agreed within 0.05 eV on a centre and 1 point on a share nine times in ten, but another choice of orbitals often changes a share by 10 to 60% of itself, and typically moves a centre by 0.1 eV, or by 0.3 for an early metal's d and 0.7 for a metal's p."}, "notes": ["Our DFT code projects the states on free atoms' orbitals, made orthogonal by Löwdin's method, and our own script averages over energy, so counts and shares are approximate.", "A shell's centre is the mean energy of the middle 80% of its filled states, over all its element's atoms, and its marks are the means around their 10% and 90% points. Its count includes its share of the bonds, so a formally empty shell has one too.", "Energies are from the Fermi level, and states are counted down to −12 eV, or −17 for Am 6d and S 3p. A shell may have gaps between its marks, so its centre is a mean and needn't be a level. Weight in a distant band can pull a mark far out, and the centre too.", "In reality the 5f states of Am are much changed by spin–orbit coupling and by correlation, which are left out, so their figures are only a rough guide.", "Densities of states are of both spins, and are converged to about 5%, except beside narrow peaks and in dips. Those at the Fermi level are averaged over about 0.1 eV, so beside a steep edge they take in its tail.", "The rest of the states lies in shells that aren't named, such as most elements' outer s, or in no orbital, as between the atoms. Most metals' empty p shells aren't projected on, so their neighbours' counts and shares take in part of that weight.", "The d shell of Am is wide enough to take in part of the neighbours' states, so its weight in the filled states and at the Fermi level can be too high.", "The remaining notes are on the crystal's structure and ground state.", "Nearly all the compounds of Am from which the hull is built are copies of like elements' compounds, so a missing competing phase is likelier than usual.", "A partly filled 5f shell has several states in r²SCAN, and a calculation can end in one that is up to 0.1 eV per atom above the lowest, with another gap and another ranking of the magnetic orders. In our tests against measurement, r²SCAN bound trivalent americium too weakly, by about 0.8 eV for each Am atom, and tetravalent by 0.4. So it can make americium divalent where it really isn't.", "The ground state's moments on americium are the spins alone, without the orbital moments that spin–orbit coupling brings. In trivalent americium, the usual kind, the orbital moment cancels the spin, so americium may really have no moment.", "r²SCAN puts the filled 5f levels of americium too high and the empty ones too low, which can close a gap, and then makes its magnetic order unreliable.", "r²SCAN can give a metal moments that are too large, or that the real one lacks, and can choose the wrong order."], "values": {"filled_shells": {"Am 6d": {"electrons_per_atom": 1.9, "centre_eV": null, "lower_mark_eV": null, "upper_mark_eV": -1.5}, "Am 5f": {"electrons_per_atom": 6.5, "centre_eV": -0.72, "lower_mark_eV": -1.8, "upper_mark_eV": -0.3}, "S 3p": {"electrons_per_atom": 4.3, "centre_eV": -3.06, "lower_mark_eV": -5.4, "upper_mark_eV": -1.2}}, "states_at_the_fermi_level_per_eV_per_atom": 0.89, "mean_states_per_eV_per_atom_in_ranges_from_the_fermi_level": {"−1.5 to 0 eV": 1.56, "−0.3 to 0 eV": 1.08, "0 to 0.3 eV": 0.7, "0 to 1.5 eV": 0.22}, "shares_at_the_fermi_level_percent": {"Am 5f": 70, "S 3p": 23, "Am 6d": 4, "the rest": 3}, "states_at_the_fermi_level_per_eV_per_atom_of_its_element": {"Am 6d": 0.1, "Am 5f": 1.87, "S 3p": 0.31}}, "structure": {"cell": {"a": 8.027, "b": 3.998, "c": 7.966, "beta": 90.23}, "sites": [["Am", "4e", 0.2171, 0.2208, 0.3658], ["S", "4e", 0.1372, 0.7342, 0.123], ["S", "4e", 0.4973, 0.6577, 0.394]], "relaxed_in": "r²SCAN", "starting_structure": "a guess, made by putting other elements into another crystal's structure, with its cell estimated from like compounds, by learned potentials and a fit to DFT's volumes"}, "ground_state": {"method": "r²SCAN", "program": "our DFT code", "energy_above_hull_meV_per_atom": 2, "magnetic_order": "ferromagnetic"}, "notes_on_the_results": {"notes": ["Part of Am 6d lies far down, among the s bands, which pull its lower mark down to −12.8 eV, and can pull its centre too, which comes out at −5.05 eV, so neither is given as a value.", "Within 1.5 eV of the Fermi level the density of states, per eV and atom and averaged over about 0.1 eV, is highest (2.94) at −0.55 eV. It stays above half of that from −1.08 to −0.28 eV. Unaveraged, it is under 0.002, as in a gap or a very light band, from about +0.67 to +0.92 eV."]}, "run_times": {"this_property": ["Our DFT code, r²SCAN single point with density of states (12 atoms, 225 k-points, 1,224-point k-mesh for the density of states, spin-polarised): 97 s on 16 vCPUs (Intel Xeon)."]}}